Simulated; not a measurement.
{"step": "BC* → B* + C*", "face": "Mo(110)", "about": "Part of a survey of atoms and small clusters of C, B, Si and P, some with N or O, which a precursor or co-reactant might leave in the thermal atomic layer deposition of Mo on itself. The slab was cut from the crystal at rev-vdW-DF2's lattice (a = 3.149 Å), and is 6.7 Å thick, with its lowest 50% of atoms held. In rev-vdW-DF2's tests of this slab with Cl, CO and an adatom, a finer k-mesh than the energies' moved an energy of adsorption by up to 0.03 eV (1.5%), a wider cell (where the site was the same) by 0.02 eV (0.8%), and more held layers by 0.02 eV (0.9%), where the percentages are of those energies' mean size. ", "method": "Plane-wave PAW DFT in our DFT code. rev-vdW-DF2 made the structures and vibrations, from starts that learned potentials proposed, and r²SCAN+rVV10, optB88-vdW and RPBE are single points on those structures. optB88-vdW is close kin to rev-vdW-DF2, so their agreement shows little, and RPBE has no dispersion, so it binds large fragments too weakly. A star marks what is adsorbed. Each fragment is alone in its cell on a clean face, where a film that grows is crowded and rough. Energies are electronic, with no zero-point energy unless they say so. The slab is Mo64, with its lowest 32 atoms held, in a cell of 1.12 nm² by 20 Å, with a dipole correction. Its k-mesh is 2×2 shifted for structures and 3×3 for energies, which are extrapolated from a Gaussian smearing of 0.2 eV. Each energy had a search for lower electronic states. rev-vdW-DF2's also tested for a magnet, and the other methods have spin only where it found one. Wavenumbers are with the slab held still, so by the reduced mass the stretch of a bond to one of its atoms is too low, by up to about half where that atom is much the lighter. Reactants and products are each at their lowest found, and apart, from runs that aren't among those timed here. Atoms count as bonded within 1.22 times the sum of their covalent radii plus 0.1 Å, and hollows of different stacking aren't told apart.", "search": "The learned potential PET-MAD began 18 scans and 40 guesses with the bonds half made, and refined the lowest, which it also tried at 24 other places. Another learned potential climbed from 32 copies of the lowest tops. DFT tried 2 of the lowest paths, and a lower one may exist. Moves between sites and conformers are taken to be faster than the step. One calculator jumped between all these structures, which is the likely cause of any warning on its trajectory's energy.", "known_errors": ["Against 15 barriers of small molecules on Ru, Rh, Ir and NiAl, derived from measurements (three are those of functionals that match molecular beams, one of them RPBE), the mean absolute error was 0.41 eV (46% of the mean size) in rev-vdW-DF2, 0.50 (55%) in r²SCAN+rVV10, 0.35 (39%) in optB88-vdW and 0.16 (18%) in RPBE. On average rev-vdW-DF2 put the 7 from the gas 0.56 eV (77%) too low, the 5 splittings on the surface 0.29 eV (31%) too low and the 3 recombinations 0.28 eV (22%) too high. In rev-vdW-DF2, 29 differences between them of over 0.2 eV (0.87 on average) were 58% off, and 86% had the right sign. So rev-vdW-DF2 missed our pass mark (0.2 eV and 25%, with differences under 50% off and 85% right in sign). RPBE met it. Trends between faces are barely tested. No measured case had a halogen, a precursor or a large ligand, or was on Mo or a silicide.", "No measured case had B, Si, P, a bare cluster or a C–C scission, and the error in an energy of formation grows with each atom.", "A random 162 steps were searched again on PET-MAD alone, about three times as hard and from another seed. In rev-vdW-DF2 its top was over 0.1 eV lower (about 14% of a typical barrier) in 24, and that much higher in 11. Only 10 of the lower ones were converged saddles that lead to the products, and those were at most 0.5 eV lower.", "As a test of the program alone, VASP made r²SCAN+rVV10 single points on the same structures for 1099 steps of smaller fragments without spin. Its barriers differed from our DFT code's by a mean 0.004 eV (0.6% of their mean size), and by at most 0.03."], "outcome": "The top is a saddle that was converged on DFT's forces, with a negative curvature along its mode. DFT relaxations from its two sides gave the structures before and after it. Those could stop at 0.05 eV/Å, so either may be a shelf and no true minimum.", "top_above_the_reactants_eV": {"rev-vdW-DF2": 1.26, "r²SCAN+rVV10": 1.26, "optB88-vdW": 1.29, "RPBE": 1.23, "range": "0.06 eV, 5% of their mean size (0.03 eV without RPBE)"}, "reaction_energy_eV": {"rev-vdW-DF2": 0.44, "r²SCAN+rVV10": 0.38, "optB88-vdW": 0.5, "RPBE": 0.52, "range": "0.14 eV, 30% of their mean size (0.12 eV without RPBE)", "signs": "agree"}, "rates": {"about": "By transition-state theory, at kT/h over the highest in free energy of the top and the two sides, with no tunnelling, diffusion or count of equivalent paths. Where two fragments meet, a constant is per site, and is to be multiplied by both coverages. The adsorbate's atoms vibrate harmonically on a rigid slab, with imaginary modes and those under 50 cm⁻¹ raised to that, which understates the entropy of what is loosely bound.", "°C": [200, 300, 400], "forward": {"rev-vdW-DF2_zero_point_change_to_the_top_eV": -0.07, "rev-vdW-DF2_prefactor_over_the_top_at_300_°C_per_s": "1.2e+13", "log10_rate_constant_per_s": {"rev-vdW-DF2": [0.3, 2.6, 4.2], "r²SCAN+rVV10": [0.4, 2.7, 4.3], "optB88-vdW": [0.0, 2.3, 4.0], "RPBE": [0.6, 2.9, 4.4], "range": [0.6, 0.6, 0.4], "range_without_RPBE": [0.4, 0.4, 0.3]}}, "backward": {"rev-vdW-DF2_zero_point_change_to_the_top_eV": -0.03, "rev-vdW-DF2_prefactor_over_the_top_at_300_°C_per_s": "7.2e+12", "log10_rate_constant_per_s": {"rev-vdW-DF2": [4.3, 5.9, 6.9], "r²SCAN+rVV10": [3.8, 5.4, 6.6], "optB88-vdW": [4.7, 6.1, 7.2], "RPBE": [5.6, 6.9, 7.8], "range": [1.8, 1.5, 1.2], "range_without_RPBE": [0.9, 0.7, 0.6]}}}, "in_rev-vdW-DF2": {"apart": {"BC*": "B to 3 Mo; C to 3 Mo", "B*": "B to 4 Mo", "C*": "C to 5 Mo"}, "along_the_path": {"before": {"eV_against_the_top_on_the_structures_mesh": -0.87, "parting_B1–C2_Å": 1.52, "bonded": "B to 3 Mo; C to 3 Mo"}, "top": {"eV_against_the_top_on_the_structures_mesh": 0.0, "parting_B1–C2_Å": 2.29, "bonded": "B to 4 Mo; C to 3 Mo"}, "after": {"eV_against_the_top_on_the_structures_mesh": -0.87, "parting_B1–C2_Å": 2.93, "bonded": "B to 5 Mo; C to 5 Mo"}}, "at_the_top": {"bonds_to_the_slab_Å": {"B1–Mo(s)": [2.1, 2.11, 2.42, 2.51], "C2–Mo(s)": [1.97, 2.01, 2.28]}, "bader_charge_e": -1.53, "bader_charges_e": {"B1": -0.5, "C2": -1.02}, "work_function_eV": {"clean": 4.84, "with_it": 5.07}, "d_band_centre_of_the_bonded_atoms_when_clean_eV": -0.21, "largest_move_of_a_slab_atom_Å": 0.16, "wavenumbers_cm-1": "255i 265 496 519 523 573", "structure_Å": "B1 0.00 0.00 1.28; C2 0.59 -2.22 1.23; Mo(s) -1.08 -1.28 0.00; Mo(s) -1.80 1.32 0.13; Mo(s) 1.78 -1.13 0.09; Mo(s) 0.92 1.42 0.02; Mo(s) -0.03 -3.74 0.08"}}, "run_times": ["a search for a fragment's poses with the learned potential PET-MAD (66 atoms): 65 s on 16 vCPUs (AMD EPYC).", "a search for a step's saddles with the learned potential PET-MAD (66 atoms): 270 s on 16 vCPUs (Intel Xeon).", "rev-vdW-DF2 search for a saddle and its ends in our DFT code, with the learned potential PET-MAD choosing the steps (66 atoms): 565 s on 16 vCPUs (AMD EPYC).", "rev-vdW-DF2 relaxation of a slab in our DFT code (64 atoms): 29 s on 16 vCPUs (AMD EPYC).", "rev-vdW-DF2 single point on a slab in our DFT code, with a search for lower electronic states, 3 runs (64 to 66 atoms): 16 to 288 s each on 16 vCPUs (AMD EPYC, Intel Xeon).", "r²SCAN+rVV10 single point on a slab in our DFT code, with a search for lower electronic states, 2 runs (64 to 66 atoms): 113 to 285 s each on 16 vCPUs (AMD EPYC, Intel Xeon).", "optB88-vdW single point on a slab in our DFT code, with a search for lower electronic states, 2 runs (64 to 66 atoms): 31 to 105 s each on 16 vCPUs (AMD EPYC, Intel Xeon).", "RPBE single point on a slab in our DFT code, with a search for lower electronic states, 2 runs (64 to 66 atoms): 24 to 36 s each on 16 vCPUs (AMD EPYC).", "searches for saddles and their ends with a learned potential, and not DFT (66 atoms): 22 s on one shared H100.", "rev-vdW-DF2 force constants of an adsorbate by finite differences in our DFT code (66 atoms): 149 s on 16 vCPUs (AMD EPYC)."]}